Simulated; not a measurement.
{"formula": "RuP4", "space_group": "P-1", "property": "the band gap as a Kohn–Sham gap plus an explicit derivative discontinuity", "method": {"name": "the GLLB-SC potential, starting from the crystal as relaxed in r²SCAN", "program": "GPAW 26.7.0", "run_in": "GLLB-SC", "in_general": "Kuisma and colleagues' potential (2010) models exact exchange, and jumps when an electron is added. It runs self-consistently on the ground state's structure, in any antiferromagnetic order, without spin–orbit coupling. Against measured gaps (Tran and Blaha's list, 2017), at measured cells, ours err by 0.35 eV without bias for 29 common s–p semiconductors. They average 0.8 eV too high for 19 wide-gap insulators, and 0.9 too low for four copper(I) compounds. GPAW gives the levels and the discontinuity, and our own scripts find the band edges. Any check in JDFTx uses pseudopotentials from an atomic solver of our own, since it can't read GPAW's files."}, "structure": {"cell": {"a": 4.732, "b": 7.17, "c": 7.548, "alpha": 111.1, "beta": 90.37, "gamma": 100.52}, "sites": [["Ru", "1a", 0, 0, 0], ["Ru", "2i", 0.0587, 0.6265, 0.3291], ["P", "2i", 0.1787, 0.1616, 0.7849], ["P", "2i", 0.2059, 0.7042, 0.8759], ["P", "2i", 0.273, 0.4272, 0.4508], ["P", "2i", 0.3409, 0.914, 0.5625], ["P", "2i", 0.3912, 0.1691, 0.2316], ["P", "2i", 0.4016, 0.6317, 0.0993]], "relaxed_in": "r²SCAN", "starting_structure": "a measured one from the Crystallography Open Database"}, "values": {"band_gap_in_GLLB-SC_in_eV": 1.81, "excess_of_the_least_direct_gap_over_the_band_gap_in_GLLB-SC_in_eV": 0.2}, "notes_on_the_results": {"notes": ["Band gap in GLLB-SC, by GPAW, on the structure that r²SCAN gave: 1.81 eV, indirect, from a point near k = (−0.26, 0.37, 0.26) to a point near k = (−0.18, 0.06, 0.35). At their nearest, the two edges' k-points lie 0.27 Å⁻¹ apart. The least direct gap is 2.00 eV, at a point near k = (−0.23, 0.28, 0.25). Here k is in the reciprocal axes of the conventional cell.", "The Kohn–Sham levels lie 1.31 eV apart, and the derivative discontinuity raises the empty ones by 0.50 eV.", "Band gap in r²SCAN itself, by our DFT code in the ground state: 1.31 eV, indirect, from a point near k = (−0.23, 0.37, 0.23) to a point near k = (−0.18, 0.06, 0.36)."]}, "run_times": {"this_calculation": ["GPAW, GLLB-SC ground state and band-edge search (15 atoms, 45 k-points): 8.8 min on 16 vCPUs (AMD EPYC)."]}}